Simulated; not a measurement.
{"formula": "C12H18BrN4O3Re", "space_group": "P-1", "property": "spin–orbit splittings at the band edges", "method": {"name": "r²SCAN with spin–orbit coupling", "program": "dft", "known_error": "In our tests on 11 semiconductors with no atom heavier than tellurium, r²SCAN's split-off energies were typically 5% under the measured ones (in Carrier and Wei, arXiv:cond-mat/0403409), while its gaps are usually too narrow, and its spin splittings have had only one test against measurement (Sakano et al., arXiv:1205.3005)."}, "notes": ["The bands, and so the gap, were made self-consistent with spin–orbit coupling, with no atom moved.", "The crystal has an inversion, which with time reversal keeps every level twofold, so no band's spins are split.", "Coordinates of k are in the reciprocal axes of the conventional cell.", "The remaining notes are on the crystal's structure and ground state.", "In a crystal of molecules, the gap in r²SCAN+rVV10 was typically 35 to 45% narrower than by G₀W₀ in our tests."], "values": {"r²SCAN_gap_without_the_coupling_eV": 4.03, "r²SCAN_gap_with_the_coupling_eV": 3.96, "valence_top_at": "near k = (−0.12, 0.25, 0.21)", "conduction_bottom_at": "near k = (0.4, 0.21, 0.19)", "valence_spin_splitting_meV": 0, "valence_spin_splitting_coefficient_α_eV_Å": 0, "conduction_spin_splitting_meV": 0, "conduction_spin_splitting_coefficient_α_eV_Å": 0}, "structure": {"cell": {"a": 8.543, "b": 9.008, "c": 10.378, "alpha": 90.13, "beta": 84.39, "gamma": 75.09}, "sites": [["N", "2i", 0.1101, 0.202, 0.1376], ["N", "2i", 0.3212, 0.954, 0.2942], ["N", "2i", 0.3621, 0.3463, 0.1468], ["N", "2i", 0.3626, 0.0882, 0.3166], ["H", "2i", -0.0124, 0.2528, 0.136], ["H", "2i", 0.0148, 0.014, 0.1032], ["H", "2i", 0.0691, 1.0072, 0.3383], ["H", "2i", 0.1233, 0.3711, 0.0008], ["H", "2i", 0.1572, 0.8357, 0.2487], ["H", "2i", 0.1773, 0.1828, 0.9334], ["H", "2i", 0.2254, 0.9787, 0.0589], ["H", "2i", 0.3234, 0.8073, 0.7251], ["H", "2i", 0.2979, 0.1798, 0.6648], ["H", "2i", 0.3266, 0.456, 0.1137], ["H", "2i", 0.2867, 0.8977, 0.5766], ["H", "2i", 0.3789, 0.6612, 0.1904], ["H", "2i", 0.4245, 0.2807, 0.9483], ["H", "2i", 0.4301, 0.1272, 0.0559], ["H", "2i", 0.4802, 0.3338, 0.1654], ["H", "2i", 0.4561, 0.7391, 0.5843], ["H", "2i", 0.4395, 0.4069, 0.7343], ["H", "2i", 0.3695, 0.6366, 0.3601], ["Re", "2i", 0.1849, 0.3116, 0.3083], ["C", "2i", 0.0369, 0.5049, 0.2808], ["C", "2i", 0.0272, 0.263, 0.432], ["C", "2i", 0.1274, 0.0335, 0.1328], ["C", "2i", 0.1608, 0.955, 0.2595], ["C", "2i", 0.1882, 0.2523, 0.0169], ["C", "2i", 0.2605, 0.4058, 0.4458], ["C", "2i", 0.3631, 0.2439, 0.0345], ["C", "2i", 0.3826, 0.8426, 0.6361], ["C", "2i", 0.4197, 0.1127, 0.6761], ["C", "2i", 0.4392, 0.6714, 0.2771], ["C", "2i", 0.4506, 0.8309, 0.2971], ["C", "2i", 0.4785, 0.9529, 0.6642], ["O", "2i", 0.0682, 0.7692, 0.4933], ["O", "2i", 0.0506, 0.3769, 0.736], ["O", "2i", 0.3026, 0.4649, 0.5304], ["Br", "2i", 0.2498, 0.6591, 0.9552]], "relaxed_in": "r²SCAN+rVV10", "starting_structure": "a measured one from the Crystallography Open Database"}, "ground_state": {"method": "r²SCAN+rVV10", "program": "dft", "energy_above_hull_meV_per_atom": 156, "magnetic_order": "none"}, "notes_on_the_results": {"notes": ["Without the coupling, neither edge is a threefold level that lies clear of the other bands, so no split-off energy is given.", "The remaining notes are on the crystal's structure and ground state.", "Its volume ends 5% smaller than in the measured structure from which it began. The calculation leaves out thermal and zero-point expansion."]}, "run_times": {"this_property": ["r²SCAN single point, 2 runs (78 atoms): 23 s (18 k-points) and 35 s (60 k-points) on 16 vCPUs (Intel Xeon).", "r²SCAN single point with band energies, 2 runs (78 atoms, 18 k-points): 14 s (bands at 31 k-points) and 21 s (bands at 70 k-points) on 16 vCPUs (AMD EPYC).", "r²SCAN+SOC single point with band energies (78 atoms, 18 k-points, with a search for the band edges over many further k-points): 71 s on 16 vCPUs (Intel Xeon).", "Together these used 44 vCPU-minutes."]}}